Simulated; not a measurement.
{"formula": "Ba10N5IBr4", "space_group": "R-3m", "property": "electric field gradients and quadrupole couplings", "method": {"name": "r²SCAN+rVV10", "program": "dft", "known_error": "In our tests on 74 crystals, 83 quadrupole couplings of various elements lay typically 10% from the measured ones, and within 25% four times in five, though small ones can be far off."}, "notes": ["The gradients are for atoms at rest. Vzz is the tensor's principal value of largest size. A coupling is the size of eQVzz/h, for the isotope's tabulated quadrupole moment Q (Stone, IAEA, INDC(NDS)-0833, 2021). A site's number counts its element's sites in the structure's order.", "Spin–orbit coupling is left out, which can move the gradients at and beside I. In our tests it moved some heavy elements' by next to nothing, and Bi's in Bi₂Se₃ by over half.", "The remaining notes are on the crystal's structure and ground state.", "The gap in r²SCAN+rVV10 is typically 20 to 30% too narrow, by our tests."], "values": {"sites": {"Ba1": {"Vzz_1e21_V_per_m2": 0.187, "asymmetry": 0.0, "isotope": "137Ba", "quadrupole_coupling_size_MHz": 1.07, "highest_NQR_line_MHz": 0.534}, "Ba2": {"Vzz_1e21_V_per_m2": -0.24, "asymmetry": 0.0, "isotope": "137Ba", "quadrupole_coupling_size_MHz": 1.36, "highest_NQR_line_MHz": 0.678}, "Ba3": {"Vzz_1e21_V_per_m2": 0.188, "asymmetry": 0.0, "isotope": "137Ba", "quadrupole_coupling_size_MHz": 1.07, "highest_NQR_line_MHz": 0.536}, "Ba4": {"Vzz_1e21_V_per_m2": 0.187, "asymmetry": 0.0, "isotope": "137Ba", "quadrupole_coupling_size_MHz": 1.07, "highest_NQR_line_MHz": 0.534}, "Ba5": {"Vzz_1e21_V_per_m2": 0.24, "asymmetry": 0.0, "isotope": "137Ba", "quadrupole_coupling_size_MHz": 1.37, "highest_NQR_line_MHz": 0.685}, "N1": {"Vzz_1e21_V_per_m2": 0.89, "asymmetry": 0.0, "isotope": "14N", "quadrupole_coupling_size_MHz": 0.437, "highest_NQR_line_MHz": 0.328}, "N2": {"Vzz_1e21_V_per_m2": 0.88, "asymmetry": 0.0, "isotope": "14N", "quadrupole_coupling_size_MHz": 0.433, "highest_NQR_line_MHz": 0.325}, "N3": {"Vzz_1e21_V_per_m2": 0.89, "asymmetry": 0.0, "isotope": "14N", "quadrupole_coupling_size_MHz": 0.437, "highest_NQR_line_MHz": 0.328}, "I": {"Vzz_1e21_V_per_m2": 14.8, "asymmetry": 0.0, "isotope": "127I", "quadrupole_coupling_size_MHz": 246, "highest_NQR_line_MHz": 73.8}, "Br1": {"Vzz_1e21_V_per_m2": 4.67, "asymmetry": 0.0, "Vzz_axis": "along c", "isotope": "79Br", "quadrupole_coupling_size_MHz": 34.8, "highest_NQR_line_MHz": 17.4}, "Br2": {"Vzz_1e21_V_per_m2": 4.67, "asymmetry": 0.0, "Vzz_axis": "along c", "isotope": "79Br", "quadrupole_coupling_size_MHz": 34.9, "highest_NQR_line_MHz": 17.4}}}, "structure": {"cell": {"a": 4.124, "c": 119.284}, "sites": [["Ba", "6c", 0, 0, 0.0536], ["Ba", "6c", 0, 0, 0.1439], ["Ba", "6c", 0, 0, 0.2553], ["Ba", "6c", 0, 0, 0.3456], ["Ba", "6c", 0, 0, 0.4528], ["N", "3a", 0, 0, 0], ["N", "6c", 0, 0, 0.2017], ["N", "6c", 0, 0, 0.3992], ["I", "3b", 0, 0, 0.5], ["Br", "6c", 0, 0, 0.0987], ["Br", "6c", 0, 0, 0.3004]], "relaxed_in": "r²SCAN+rVV10", "starting_structure": "a calculated one from the Materials Project"}, "ground_state": {"method": "r²SCAN+rVV10", "program": "dft", "energy_above_hull_meV_per_atom": 1, "magnetic_order": "none"}, "notes_on_the_results": {"notes": ["By Löwdin's projections, Br1's p orbital along the axis of Vzz holds 1.77 electrons, and the two across it 1.82 each on average; Br2's p orbital along the axis of Vzz holds 1.77 electrons, and the two across it 1.82 each on average. These counts move charge from anions to cations, so they compare only between sites with like neighbours, and to about 0.03 electron. In our tests an imbalance of under 0.2 electron followed the gradient poorly."]}, "run_times": {"this_property": ["r²SCAN+rVV10 single point with electric field gradients (20 atoms, 100 k-points): 21 s on 16 vCPUs (Intel Xeon).", "r²SCAN+rVV10 single point (20 atoms, 100 k-points): 16 s on 16 vCPUs (Intel Xeon).", "Together these used 9.9 vCPU-minutes."]}}